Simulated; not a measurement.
{"formula": "Cs2PuO4", "space_group": "I4/mmm", "property": "relaxed structure and formation energy", "method": {"name": "r²SCAN+U (U = 1 eV on Pu)", "program": "dft", "known_error": "On 18 oxides and halides of Np and Pu in our tests, each left out of the fit of its elements' energies, it missed measured formation enthalpies by 0.04 eV per atom on average, but, partly against estimated enthalpies, it put some halides 0.05 to 0.27 too low."}, "notes": ["A learned potential took the relaxation's first steps, and DFT finished it. No distortion of lower symmetry was looked for, except any that an order of spins or orbitals brings, so the crystal may be unstable against one.", "The values with spin–orbit coupling rest on a further run, with no atom moved and the spins started along c. All the others leave it out.", "The hull is built from a list of measured and predicted phases of these elements, in the same method. Most of those were relaxed by a learned potential and then loosely by DFT, which in a few left the potential's cell as it was.", "The energies of the metals with a U, and of O₂, F₂ and Cl₂, each have a shift that is fitted to measured formation enthalpies.", "The density takes Pu's mass number as 244.", "A label such as O1 counts that element's sites, in the structure's order.", "The formation energy is relative to bcc Cs, Pu's fitted energy and O₂'s fitted energy.", "Our list of phases has no other structure of this formula, so none was compared.", "The relaxed crystal is itself among the listed phases, one from the Materials Project.", "The moments on plutonium are the spins alone, without the orbital moment, which opposes the spin and is usually as large or larger. The real moments on plutonium, and their order, may be quite different, or they may vanish.", "Plutonium has no stable isotope, so this crystal is radioactive.", "Its gap is called direct or indirect in the zone of the magnetic cell, which is twice as large as the crystal's primitive cell and folds its bands.", "The formation energy isn't corrected for spin–orbit coupling.", "In our tests on NpO₂ and PuO₂, the gap in r²SCAN+U was 0.9 to 1.4 eV too narrow (against the measured gaps in McCleskey et al., J. Appl. Phys. 113, 013515, 2013).", "r²SCAN+U can choose the wrong magnetic order, or give one to a crystal that really has none."], "caution": "Some of these results are doubtful; see the notes after them.", "values": {"formation_energy_eV_per_atom": -2.437, "energy_above_hull_meV_per_atom": 0, "band_gap_eV": 1.17, "gap_is_direct": false, "least_direct_gap_eV": 1.43, "density_g_per_cm3": 6.64, "volume_Å3_per_atom": 20.49, "magnetic_order": "antiferromagnetic", "kind_of_order_is_decided_in_this_method": true, "net_moment_μB_per_formula_unit": 0.0, "band_gap_with_spin_orbit_eV": 1.14, "dimensions_of_bonding": 3, "is_polar": false, "nearest_neighbours_Å": {"Pu–O": 1.87, "Cs–O": 3.14}, "neighbours": {"Cs": "9 O (8 at 3.14 and 1 at 3.27 Å)", "Pu": "6 O (2 at 1.87 and 4 at 2.20 Å, the nearest two 180° apart) [PuO₆ octahedron, uneven bonds]", "O1": "2 Pu at 2.20 Å (180° apart) and 4 Cs at 3.14 Å", "O2": "1 Pu at 1.87 Å and 5 Cs (4 at 3.14 and 1 at 3.27 Å)"}, "shortest_distances_of_other_pairs_Å": {"Cs–Pu": 3.84}, "lowest_mixture_of_other_formulas": [{"formula": "Cs5PuO6", "space_group": "C2/m", "share_of_atoms": 0.49, "formation_energy_eV_per_atom": -2.038, "structure_is_from": "Alexandria"}, {"formula": "Cs2Pu2O7", "space_group": "C2/m", "share_of_atoms": 0.449, "formation_energy_eV_per_atom": -2.561, "structure_is_by_analogy": true}, {"formula": "PuO2", "space_group": "Fm-3m", "share_of_atoms": 0.061, "formation_energy_eV_per_atom": -3.613, "structure_is_from": "the Materials Project"}], "energy_above_that_mixture_meV_per_atom": -67}, "structure": {"cell": {"a": 4.408, "c": 14.765}, "sites": [["Cs", "4e", 0, 0, 0.3484], ["Pu", "2a", 0, 0, 0], ["O", "4c", 0, 0.5, 0], ["O", "4e", 0, 0, 0.1267]], "relaxed_in": "r²SCAN+U (U = 1 eV on Pu)", "before_relaxation": {"source": "a calculated one from the Materials Project", "space_group": "I4/mmm", "cell": {"a": 4.367, "c": 14.89}, "sites": [["Cs", "4e", 0, 0, 0.3456], ["Pu", "2a", 0, 0, 0], ["O", "4c", 0, 0.5, 0], ["O", "4e", 0, 0, 0.1271]]}}, "notes_on_the_results": {"notes": ["Through its 6 O, Pu shares corners with 4 Pu (Pu–O–Pu 180°). That count leaves out Cs.", "An order of the f orbitals strains the crystal by up to 0.3% and shifts atoms by up to 0.03 Å, which is averaged out in the structure that is given.", "Occupations of the f shells' natural orbitals, out of 1 for each spin, with U = 1 eV on Pu: Pu, majority 0.99 × 2, 0.61, 0.33, 0.31, 0.20, 0.18 and minority 0.45, 0.22 × 2, 0.14 × 2, 0.09, 0.00. These 5f orbitals are found without spin–orbit coupling, which would mix them, so the real states are combinations of them.", "The electrons with a U may settle in several states, and this is the lowest that a search found in this cell. The orbitals with a U have less symmetry than the starting structure, and the atoms were free to follow."]}, "run_times": {"relaxation_and_ground_state": ["r²SCAN+U single point, 14 runs: from 14 s (7 atoms, 144 k-points, light settings) to 43 s (7 atoms, 288 k-points, spin-polarised) on 4 vCPUs (Intel Xeon), summing to 6.1 min.", "r²SCAN+U single point, 6 runs (spin-polarised, light settings): from 7 s (14 atoms, 72 k-points) to 24 s (14 atoms, 90 k-points) on 16 vCPUs, summing to 79 s.", "r²SCAN+U search for the lowest filling of the orbitals, 3 runs (spin-polarised, light settings): from 17 s (14 atoms, 15 k-points) to 2.3 min (7 atoms, 30 k-points) on 4 vCPUs (Intel Xeon), summing to 4.3 min.", "r²SCAN+U relaxation (7 atoms, 147 k-points, spin-polarised, 7 steps): 2.0 min on 4 vCPUs (Intel Xeon).", "r²SCAN+U relaxation, 5 runs (spin-polarised): from 27 s (7 atoms, 288 k-points, 2 steps) to 78 s (7 atoms, 144 k-points, 8 steps) on 16 vCPUs, summing to 3.7 min.", "r²SCAN+U single point with band energies, 2 runs (14 atoms, 144 k-points, spin-polarised): 37 s (bands at 18 k-points) and 50 s (bands at 78 k-points) on 16 vCPUs (Intel Xeon).", "r²SCAN+U single point with band energies (14 atoms, 24 k-points, bands at 11 k-points, spin-polarised): 43 s on 4 vCPUs (Intel Xeon).", "r²SCAN+U+SOC single point with band energies (14 atoms, 24 k-points, bands at 11 k-points): 91 s on 16 vCPUs (Intel Xeon).", "Together these used 3.0 vCPU-hours."]}}